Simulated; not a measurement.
{"formula": "BaPaO3", "space_group": "Pm-3m", "property": "electronic permittivity and Born charges", "method": {"name": "HSE06 perturbation theory, with the ions held, on the structure from r²SCAN, in its magnetic order", "program": "dft", "known_error": "In our tests of HSE06 on 15 magnetic insulators, beside four in which it gave no value or didn't finish, the electronic permittivity was typically 6% from the measured one, and no crystal's mean error was much over 10%, except in two compounds of Eu, whose values were 20 and 51% too high."}, "notes": ["The indices and the reflectance, at normal incidence, hold well below the gap and above the vibrations, and the polarisability is by Clausius and Mossotti's relation.", "Tensors have x along a and y in the plane of a and b, and a Born tensor is that of the atom at its site's listed position, with a row for each direction of the field.", "The remaining notes are on the crystal's structure and ground state.", "A real form can lie above another if it is made at high pressure or temperature. DFT can also misrank two forms, as r²SCAN puts rutile above anatase, and hcp Co above bcc.", "Few compounds of Pa have been made, so a missing competing phase is likelier than usual.", "A partly filled 5f shell has several states in r²SCAN, and a calculation can end in one that is up to 0.1 eV per atom above the lowest, with another gap and another ranking of the magnetic orders.", "r²SCAN puts the filled 5f levels of protactinium too high and the empty ones too low, so the real gap may be much wider than r²SCAN's, as it was by 1.5 to 2 eV in our tests of three dioxides.", "The ground state's two gaps alone don't show whether spin–orbit coupling has inverted the bands.", "With spin–orbit coupling a gap in r²SCAN is usually too narrow, unless the bands are inverted, so it needn't be nearer the real one than the gap without.", "r²SCAN can choose the wrong magnetic order, or give one to a crystal that really has none."], "caution": "Some of these results are doubtful; see the notes after them.", "values": {"electronic_permittivity": 4.26, "refractive_index": 2.06, "principal_refractive_indices": [2.064, 2.064, 2.064], "birefringence": 0.0, "reflectance_below_the_gap": 0.121, "electronic_polarisability_Å3_per_formula_unit": 11.3, "electronic_permittivity_tensor": [[4.26, 0, 0], [0, 4.26, 0], [0, 0, 4.26]], "born_charges_e": [{"site": "Ba", "mean": 2.85}, {"site": "Pa", "mean": 4.81}, {"site": "O", "mean": -2.55, "tensor": [[-4.75, 0, 0], [0, -1.45, 0], [0, 0, -1.45]]}]}, "structure": {"cell": {"a": 4.49}, "sites": [["Ba", "1a", 0, 0, 0], ["Pa", "1b", 0.5, 0.5, 0.5], ["O", "3c", 0, 0.5, 0.5]], "relaxed_in": "r²SCAN", "starting_structure": "a calculated one from the Materials Project"}, "ground_state": {"method": "r²SCAN", "program": "dft", "energy_above_hull_meV_per_atom": 57, "magnetic_order": "antiferromagnetic"}, "notes_on_the_results": {"notes": ["Where the gap without exact exchange is narrow or closed, as it is here, HSE06's electronic permittivity can be far off.", "Spin–orbit coupling may invert the bands, and these values, which leave it out, could then be far off.", "The structure's stability wasn't tested in HSE06. In PBEsol+U a vibration at Γ is imaginary, at 105i cm⁻¹.", "The remaining notes are on the crystal's structure and ground state.", "The crystal lies 57 meV per atom above another structure of this formula, one built by analogy with a form of BaUO₃, in space group Pnma.", "The ground state's moments on protactinium are the spins alone, without the orbital moments that spin–orbit coupling brings. The real moments on protactinium, and their order, may be quite different, or they may vanish."]}, "run_times": {"this_property": ["HSE06 single point (10 atoms, 4×4×4 k-mesh, spin-polarised): 57 s on 16 vCPUs (AMD EPYC).", "HSE06 DFPT permittivity and Born charges with their ground state (10 atoms, 4×4×4 k-mesh, 4×4×4 k-mesh for the field's response in a reduced basis, 8×8×8 k-mesh for the sum of the electric susceptibility, 2×2×2 k-mesh for the exact exchange in that response, spin-polarised): 6.0 min on 32 vCPUs (AMD EPYC).", "Together these used 3.5 vCPU-hours."]}}